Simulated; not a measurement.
{"formula": "In3SbTe2", "space_group": "Immm", "property": "surface energy and work function", "of": {"face": "(0 0 1)", "termination": "Te, with In at 0.17 Å beneath it as cut"}, "method": {"name": "r²SCAN+rVV10 on a slab", "program": "dft", "known_error": "In our r²SCAN tests, work functions were 0.2 eV too low on average and up to 0.7 (37 faces of 16 crystals), and five elements' mean surface energies within 21% of measurement; compounds' are untested."}, "notes": ["The surface stress is rough: in our test on one face of a metal, it went from 0.8 to 1.9 N/m with the mesh and the thickness.", "The cut breaks 15.1 In–Te (3.10 Å) bonds per nm², for the two new faces together.", "The slab is bare and stoichiometric. A learned potential (PET-OMat) chose its cut and starting positions, from which r²SCAN+rVV10 relaxed it. A reconstruction may have been missed, and no other thickness was tried.", "The values leave out spin–orbit coupling."], "caution": "The crystal's structure or ground state is in some doubt; see the notes after the results.", "structure": {"cell": {"a": 4.344, "b": 6.1, "c": 13.062}, "sites": [["In", "2a", 0, 0, 0], ["In", "4i", 0, 0, 0.3413], ["Sb", "2d", 0.5, 0, 0.5], ["Te", "4j", 0.5, 0, 0.1718]], "relaxed_in": "r²SCAN+rVV10", "starting_structure": "a calculated one from the Materials Project", "slab": {"atoms": 12, "thickness_A": 13.1, "surface_cell": {"a": 4.34, "b": 6.1, "gamma": 90.0}}}, "values": {"surface_energy_J_per_m2": 0.52, "work_function_eV": 4.5, "tensile_surface_stress_averaged_over_directions_N_per_m": 0.7, "outer_atoms_move_out_from_slab_middle_A": {"Te": 0.11}}, "ground_state": {"method": "r²SCAN+rVV10", "program": "dft", "energy_above_hull_meV_per_atom": 43, "magnetic_order": "none"}, "notes_on_the_results": {"notes": ["Another cut of this face gives 0.58 J/m².", "The remaining notes are on the crystal's structure and ground state.", "Learned potentials relaxed some other structures of this formula and put them higher, and DFT didn't calculate them, so one may still be lower."]}, "run_times": {"this_property": ["The learned potential PET-OMat, first guess at the structure, which DFT may not use (6 atoms): 10 s on 4 vCPUs (AMD EPYC).", "The learned potential PET-OMat, screening and relaxations of candidate slabs, 3 runs (at most 112 atoms): from 31 s (1 face) to 4.1 min (14 faces) on 16 vCPUs (AMD EPYC), summing to 5.3 min.", "r²SCAN+rVV10 relaxation in a fixed cell, 5 runs (cell with vacuum): from 20 s (12 atoms, 54 k-points, 6 steps) to 85 s (36 atoms, 25 k-points, 6 steps) on 16 vCPUs (AMD EPYC), summing to 3.7 min.", "r²SCAN+rVV10 single point, 9 runs: from 15 s (12 atoms, 117 k-points, cell with vacuum) to 1.7 min (36 atoms, 56 k-points, cell with vacuum) on 16 vCPUs (AMD EPYC), summing to 6.2 min.", "r²SCAN+rVV10 single point (6 atoms, 1,430 k-points): 1.7 min on 4 vCPUs (Intel Xeon 6975P-C).", "Together these used 4.2 vCPU-hours.", "These runs were for 5 cuts of its faces together."]}}